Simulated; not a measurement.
{"series": "A free film of polar orthorhombic (Pca2₁) HfO2 with (111) faces, 5 layers of cations thick, at its crystal's own lattice, with n × (F⁻ added on the polarisation's positive face and O replaced by F on its negative one) in the cell", "what_changes": "the number n", "about": "These values are gathered from the members' own records, and the series may have further members that aren't given here. A pair of members is compared in the methods that have both. The methods disagree on it if two put it in opposite orders, each by more than any stated margin, and it's otherwise too close to tell if one is within that margin. Signs are counted likewise. A percentage is null where the mean size is within the margin. Agreement between methods doesn't show that they're right.", "quantities": [{"quantity": "the film's energy over the compound's usual crystal, against free HF and H2O at 0 K, in meV per cation", "methods_and_checks": ["Single points, in VASP unless another code is named, on r²SCAN+rVV10 structures that the learned potential PET-MAD searched, at 0 K with static nuclei. One-shot HSE06 is HSE06's energy and levels on r²SCAN+rVV10's orbitals, without self-consistency. It hasn't been checked against measurements. A search with twice the effort, from another seed, found a lower form, by over 0.02 J/m², in 3 of 34 films with an ending or moved ions that keep their phase. The largest gain was 0.09 J/m², or 8% of their mean surface energy. The records give the forms so found, but a film with no such start may have missed as much."], "members": [{"member": "n = 1", "r²SCAN+rVV10": 358.9, "r²SCAN": 308.6, "PBEsol": 297.4, "LDA": 339.8, "one-shot HSE06": 292.3}, {"member": "n = 2", "note": "It has left its phase, as it was cut.", "r²SCAN+rVV10": 225.8, "r²SCAN": 189.1, "PBEsol": 184.5, "LDA": 199.6, "one-shot HSE06": 195.0}], "agreement": {"margin": 3.0, "all methods": {"on_each_member's_sign": {"agree": 2, "disagree": 0}, "on_each_pair's_order": {"agree": 1, "disagree": 0}}, "r²SCAN against r²SCAN+rVV10": {"on_each_member's_sign": {"agree": 2, "disagree": 0}, "on_each_pair's_order": {"agree": 1, "disagree": 0}, "mean_difference": -43.5, "mean_absolute_difference_as_percent_of_the_mean_size": 14.9, "mean_absolute_difference_in_changes_between_members_as_percent_of_their_mean_size": 10.2}, "PBEsol against r²SCAN+rVV10": {"on_each_member's_sign": {"agree": 2, "disagree": 0}, "on_each_pair's_order": {"agree": 1, "disagree": 0}, "mean_difference": -51.4, "mean_absolute_difference_as_percent_of_the_mean_size": 17.6, "mean_absolute_difference_in_changes_between_members_as_percent_of_their_mean_size": 15.2}, "LDA against r²SCAN+rVV10": {"on_each_member's_sign": {"agree": 2, "disagree": 0}, "on_each_pair's_order": {"agree": 1, "disagree": 0}, "mean_difference": -22.6, "mean_absolute_difference_as_percent_of_the_mean_size": 7.7, "mean_absolute_difference_in_changes_between_members_as_percent_of_their_mean_size": 5.3}, "one-shot HSE06 against r²SCAN+rVV10": {"on_each_member's_sign": {"agree": 2, "disagree": 0}, "on_each_pair's_order": {"agree": 1, "disagree": 0}, "mean_difference": -48.7, "mean_absolute_difference_as_percent_of_the_mean_size": 16.7, "mean_absolute_difference_in_changes_between_members_as_percent_of_their_mean_size": 26.9}}}, {"quantity": "the film's gap, in eV", "methods_and_checks": ["Single points, in VASP unless another code is named, on r²SCAN+rVV10 structures that the learned potential PET-MAD searched, at 0 K with static nuclei. One-shot HSE06 is HSE06's energy and levels on r²SCAN+rVV10's orbitals, without self-consistency. The crystals' ionisation energies in HSE06, one-shot or self-consistent, against 9 from photoemission on oxides and GaN: 7% off on average (our mark is 10%), and 3 are too large in size; the changes between them are 71% off (mark 50%), and 24 of 27 go the right way. This missed our marks. A search with twice the effort, from another seed, found a lower form, by over 0.02 J/m², in 3 of 34 films with an ending or moved ions that keep their phase. The largest gain was 0.09 J/m², or 8% of their mean surface energy. The records give the forms so found, but a film with no such start may have missed as much. One-shot gaps are wider than self-consistent ones by 10% in TiO2, 32% in CeO2, and within 5% of them in our other compounds that had both."], "members": [{"member": "n = 1", "r²SCAN+rVV10": 4.67, "one-shot HSE06": 5.92}, {"member": "n = 2", "note": "It has left its phase, as it was cut.", "r²SCAN+rVV10": 4.64, "one-shot HSE06": 5.84}], "agreement": {"margin": 0.05, "one-shot HSE06 against r²SCAN+rVV10": {"on_each_member's_sign": {"agree": 2, "disagree": 0}, "on_each_pair's_order": {"agree": 0, "disagree": 0, "too_close_to_tell": 1}, "mean_difference": 1.23, "mean_absolute_difference_as_percent_of_the_mean_size": 26.3, "mean_absolute_difference_in_changes_between_members_as_percent_of_their_mean_size": null}}}, {"quantity": "the energy of the change from the bare film, against free HF and H2O at 0 K, in eV for each pair of charges", "methods_and_checks": ["Single points, in VASP unless another code is named, on r²SCAN+rVV10 structures that the learned potential PET-MAD searched, at 0 K with static nuclei. One-shot HSE06 is HSE06's energy and levels on r²SCAN+rVV10's orbitals, without self-consistency. It hasn't been checked against measurements. A search with twice the effort, from another seed, found a lower form, by over 0.02 J/m², in 3 of 34 films with an ending or moved ions that keep their phase. The largest gain was 0.09 J/m², or 8% of their mean surface energy. The records give the forms so found, but a film with no such start may have missed as much."], "members": [{"member": "n = 1", "r²SCAN+rVV10": -3.603, "r²SCAN": -3.481, "PBEsol": -3.225, "LDA": -3.532, "one-shot HSE06": -3.199}, {"member": "n = 2", "note": "It has left its phase, as it was cut.", "r²SCAN+rVV10": -3.132, "r²SCAN": -2.936, "PBEsol": -2.741, "LDA": -3.168, "one-shot HSE06": -2.572}], "agreement": {"margin": 0.03, "all methods": {"on_each_member's_sign": {"agree": 2, "disagree": 0}, "on_each_pair's_order": {"agree": 1, "disagree": 0}}, "r²SCAN against r²SCAN+rVV10": {"on_each_member's_sign": {"agree": 2, "disagree": 0}, "on_each_pair's_order": {"agree": 1, "disagree": 0}, "mean_difference": 0.159, "mean_absolute_difference_as_percent_of_the_mean_size": 4.7, "mean_absolute_difference_in_changes_between_members_as_percent_of_their_mean_size": 15.7}, "PBEsol against r²SCAN+rVV10": {"on_each_member's_sign": {"agree": 2, "disagree": 0}, "on_each_pair's_order": {"agree": 1, "disagree": 0}, "mean_difference": 0.385, "mean_absolute_difference_as_percent_of_the_mean_size": 11.4, "mean_absolute_difference_in_changes_between_members_as_percent_of_their_mean_size": 2.8}, "LDA against r²SCAN+rVV10": {"on_each_member's_sign": {"agree": 2, "disagree": 0}, "on_each_pair's_order": {"agree": 1, "disagree": 0}, "mean_difference": 0.0175, "mean_absolute_difference_as_percent_of_the_mean_size": 1.6, "mean_absolute_difference_in_changes_between_members_as_percent_of_their_mean_size": 22.7}, "one-shot HSE06 against r²SCAN+rVV10": {"on_each_member's_sign": {"agree": 2, "disagree": 0}, "on_each_pair's_order": {"agree": 1, "disagree": 0}, "mean_difference": 0.482, "mean_absolute_difference_as_percent_of_the_mean_size": 14.3, "mean_absolute_difference_in_changes_between_members_as_percent_of_their_mean_size": 33.1}}}, {"quantity": "the vacuum's level beside the polarisation's negative face, over that beside its positive one, in eV", "methods_and_checks": ["Single points, in VASP unless another code is named, on r²SCAN+rVV10 structures that the learned potential PET-MAD searched, at 0 K with static nuclei. One-shot HSE06 is HSE06's energy and levels on r²SCAN+rVV10's orbitals, without self-consistency. It hasn't been checked against measurements. A search with twice the effort, from another seed, found a lower form, by over 0.02 J/m², in 3 of 34 films with an ending or moved ions that keep their phase. The largest gain was 0.09 J/m², or 8% of their mean surface energy. The records give the forms so found, but a film with no such start may have missed as much."], "members": [{"member": "n = 1", "r²SCAN+rVV10": -0.65, "r²SCAN": -0.66, "PBEsol": -0.59, "LDA": -0.57}, {"member": "n = 2", "note": "It has left its phase, as it was cut.", "r²SCAN+rVV10": -0.05, "r²SCAN": -0.05, "PBEsol": -0.05, "LDA": -0.04}], "agreement": {"margin": 0.05, "all methods": {"on_each_member's_sign": {"agree": 1, "disagree": 0, "too_close_to_tell": 1}, "on_each_pair's_order": {"agree": 1, "disagree": 0}}, "r²SCAN against r²SCAN+rVV10": {"on_each_member's_sign": {"agree": 1, "disagree": 0, "too_close_to_tell": 1}, "on_each_pair's_order": {"agree": 1, "disagree": 0}, "mean_difference": -0.005, "mean_absolute_difference_as_percent_of_the_mean_size": 1.4, "mean_absolute_difference_in_changes_between_members_as_percent_of_their_mean_size": 1.7}, "PBEsol against r²SCAN+rVV10": {"on_each_member's_sign": {"agree": 1, "disagree": 0, "too_close_to_tell": 1}, "on_each_pair's_order": {"agree": 1, "disagree": 0}, "mean_difference": 0.03, "mean_absolute_difference_as_percent_of_the_mean_size": 8.6, "mean_absolute_difference_in_changes_between_members_as_percent_of_their_mean_size": 10.0}, "LDA against r²SCAN+rVV10": {"on_each_member's_sign": {"agree": 1, "disagree": 0, "too_close_to_tell": 1}, "on_each_pair's_order": {"agree": 1, "disagree": 0}, "mean_difference": 0.045, "mean_absolute_difference_as_percent_of_the_mean_size": 12.9, "mean_absolute_difference_in_changes_between_members_as_percent_of_their_mean_size": 11.7}}}]}